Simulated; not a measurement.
{"formula": "Cs2WOCl5", "space_group": "I4mm", "property": "magnetic ordering temperature, exchange couplings and magnons", "method": {"name": "r²SCAN+U+rVV10 (U = 3 eV on W) fit to collinear orders' energies, with a classical Monte Carlo", "program": "The DFT code and UppASD 6.0.2", "known_error": "On oxides and fluorides with a U it was mostly too low, and came within a quarter of the measured ordering temperature for 7 of 9 in our first test but only 1 of 11 in a second, where it gave 0.1 to 2 times the measured one, and it was far too high for a ferromagnetic iodide."}, "notes": ["The couplings are from the energies of collinear orders, with the relaxed crystal held. 10 runs were made, in cells of up to 36 atoms. The k-meshes have 12 to 36 points.", "The Curie–Weiss temperature is much rougher than an ordering temperature, and can have the wrong sign where couplings compete.", "A coupling's neighbours are the number of such pairs that an atom of its first site has, on average.", "With the same couplings, quantum spins S would have mean-field and Curie–Weiss temperatures (S + 1)/S times as large as these classical ones.", "With a U the couplings and magnons may still be too strong. Classical spins order too low, which can hide that in the temperature.", "The values leave out spin–orbit coupling.", "The remaining notes are on the crystal's structure and ground state.", "The magnetic orders were compared without spin–orbit coupling, which is strong on W, and can change which is lowest.", "r²SCAN+U+rVV10 can choose the wrong magnetic order, or give one to a crystal that really has none.", "A U can give moments to a compound with one d electron that really has none, as it does the metal SrVO₃, and VO₂, whose ions really pair."], "caution": "Some of these results are doubtful; see the notes after them.", "structure": {"cell": {"a": 7.105, "c": 10.232}, "sites": [["Cs", "4b", 0, 0.5, 0], ["W", "2a", 0, 0, 0.2296], ["O", "2a", 0, 0, 0.0629], ["Cl", "2a", 0, 0, 0.4793], ["Cl", "8c", 0.2387, 0.2387, 0.2506]], "relaxed_in": "r²SCAN+U+rVV10 (U = 3 eV on W)", "starting_structure": "a calculated one from the Alexandria database"}, "values": {"neel_temperature_K": 4.5, "mean_field_temperature_K": 11, "curie_weiss_temperature_K": -11, "model_keeps_the_order": true, "magnon_bandwidth_meV": 5.5, "fastest_magnon_speed_km_per_s": 4.2, "mean_spins_with_what_they_induce_μB": {"W": 1.0}, "chief_couplings": [{"pair": "W–W", "distance_Å": 7.11, "neighbours": 4, "spins": "opposed", "J_meV": -0.68}, {"pair": "W–W", "distance_Å": 7.17, "neighbours": 8, "spins": "half opposed", "J_meV": -0.01}]}, "ground_state": {"method": "r²SCAN+U+rVV10", "program": "dft", "energy_above_hull_meV_per_atom": 0, "magnetic_order": "antiferromagnetic"}, "notes_on_the_results": {"notes": ["They are fitted to E = −Σ J e·e over pairs of unit vectors, so a positive J favours parallel spins. There are 2 couplings, out to 7.2 Å, which take in those of longer bonds. The fit misses the energies by 0.00 meV per spin, where those energies span 2.8 meV per spin.", "All of one atom's couplings add up to: W +2.74 meV. In such a sum each counts as positive where it favours this order. In the model, parallel spins lie 2.8 meV per spin above this order, with the structure held.", "In the model this order is stable against every small turn, so no spiral, canting or other order lies lower.", "In one direction its order has next to no stiffness, since its layers or chains are hardly coupled or since couplings cancel, and a lone layer or chain of such spins never quite orders. So the Monte Carlo's figure is only an estimate: the temperature at which the order spreads across the finite sample that was simulated, or across one of its layers. Whether and where the real crystal orders would depend on its anisotropy and on quantum fluctuations, which are left out.", "The magnons are from linear spin-wave theory without anisotropy. The long waves' speed in the slowest direction couldn't be settled.", "The remaining notes are on the crystal's structure and ground state.", "The gap in r²SCAN+U+rVV10 may be too narrow, but a U on Mo or W can also open a gap in a crystal that is really a metal."]}, "run_times": {"this_property": ["r²SCAN+U+rVV10 single point, 8 runs (spin-polarised): from 11 s (18 atoms, 32 k-points) to 51 s (36 atoms, 12 k-points) on 16 vCPUs (Intel Xeon), summing to 3.7 min.", "r²SCAN+U+rVV10 single point, 2 runs (18 atoms, 36 k-points, spin-polarised): 30 to 37 s each on 4 vCPUs (Intel Xeon).", "UppASD, classical Heisenberg Monte Carlo temperature scan with the model's ground state and spin waves (2 spins and 12 couplings per cell, supercells of some thousands of spins): 34 s on 16 vCPUs (AMD EPYC).", "Together these used 73 vCPU-minutes."]}}